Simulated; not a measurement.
{"formula": "VNi4Pt", "space_group": "F-43m", "property": "plasma frequency and Fermi velocity", "method": {"name": "r²SCAN", "program": "The DFT code and BoltzTraP2 26.3.1", "known_error": "In our tests on 28 metals, its plasma frequencies missed the measured ones by 13% in the median and were mostly too high, most of all in the magnets Fe and FeSn, at 1.7 and 2.6 times the measured."}, "notes": ["BoltzTraP2 interpolated the bands from 104 irreducible k-points. The sums over the Fermi surface are at 300 K, without spin–orbit coupling. The plasma frequency is Drude's, unscreened. All electrons are taken to have one mean free path λ, which isn't calculated. Correlations that make electrons heavier are left out.", "These are the figures of the magnetic order that is given, and can change much with that order."], "caution": "The crystal's structure or ground state is in some doubt; see the notes after the results.", "structure": {"cell": {"a": 6.535}, "sites": [["V", "4a", 0, 0, 0], ["Ni", "16e", 0.6251, 0.6251, 0.6251], ["Pt", "4c", 0.25, 0.25, 0.25]], "relaxed_in": "r²SCAN", "starting_structure": "a calculated one from the Alexandria database"}, "values": {"plasma_frequency_eV": 3.1, "rms_fermi_velocity_1e5_m_per_s": 2.76, "resistivity_times_mean_free_path_1e-16_ohm_m2": 14.5, "spin_polarisation_of_current_percent": -19}, "ground_state": {"method": "r²SCAN", "program": "dft", "energy_above_hull_meV_per_atom": 83, "magnetic_order": "ferrimagnetic"}, "notes_on_the_results": {"notes": ["The mean plasma frequency is 1.98 eV for the majority spin and 2.39 eV for the minority spin, which add in squares. In these sums the two spins have 0.24 and 0.32 states per eV and atom, with root-mean-square velocities of 2.72 and 2.80 × 10⁵ m/s. With one relaxation time, the current's spin polarisation is 19%, in favour of the minority spin.", "The remaining notes are on the crystal's structure and ground state.", "DFT often gives a metal weak moments that the real one lacks, so this one's may not be real."]}, "run_times": {"this_property": ["r²SCAN single point with band energies, 2 runs (6 atoms, 11×11×11 k-mesh, spin-polarised): 12 s (bands at 45 k-points) and 15 s (bands at 104 k-points) on 4 vCPUs (AMD EPYC).", "r²SCAN single point with band energies (6 atoms, 11×11×11 k-mesh, bands at 320 k-points, spin-polarised): 20 s on 16 vCPUs (Intel Xeon).", "BoltzTraP2, band interpolation and Boltzmann transport, 2 runs (6 atoms, 13 bands): 8 s (45 irreducible k-points) and 8 s (104 irreducible k-points) on 4 vCPUs (Intel Xeon).", "Together these used 8.2 vCPU-minutes."]}}